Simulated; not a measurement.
{"formula": "Y2Pd4InGe3", "space_group": "P-4m2", "property": "plasma frequency and Fermi velocity", "method": {"name": "r²SCAN", "program": "The DFT code and BoltzTraP2 26.3.1", "known_error": "In our tests on 28 metals, its plasma frequencies missed the measured ones by 13% in the median and were mostly too high, most of all in the magnets Fe and FeSn, at 1.7 and 2.6 times the measured."}, "notes": ["BoltzTraP2 interpolated the bands from 693 irreducible k-points. The sums over the Fermi surface are at 300 K, without spin–orbit coupling. The plasma frequency is Drude's, unscreened. All electrons are taken to have one mean free path λ, which isn't calculated. Correlations that make electrons heavier are left out."], "structure": {"cell": {"a": 4.195, "c": 10.782}, "sites": [["Y", "2g", 0, 0.5, 0.2378], ["Pd", "1a", 0, 0, 0], ["Pd", "1b", 0.5, 0.5, 0], ["Pd", "2g", 0, 0.5, 0.649], ["In", "1c", 0.5, 0.5, 0.5], ["Ge", "1d", 0, 0, 0.5], ["Ge", "2g", 0, 0.5, 0.872]], "relaxed_in": "r²SCAN", "starting_structure": "a calculated one from the Alexandria database"}, "values": {"plasma_frequency_eV": 4.91, "rms_fermi_velocity_1e5_m_per_s": 6.01, "resistivity_times_mean_free_path_1e-16_ohm_m2": 12.8, "lowest_plasma_frequency_eV": 4.58, "highest_plasma_frequency_eV": 5.07, "resistivity_times_mean_free_path_along_best_axis_1e-16_ohm_m2": 11.7, "resistivity_times_mean_free_path_along_worst_axis_1e-16_ohm_m2": 15.6}, "ground_state": {"method": "r²SCAN", "program": "dft", "energy_above_hull_meV_per_atom": 57, "magnetic_order": "none"}, "notes_on_the_results": {"notes": ["The plasma frequency is 5.07 eV in the ab plane and 4.58 along c, with a root mean square of 4.91. On their own k-mesh, these sums have 0.48 states per eV and atom at the Fermi level.", "The resistivity times λ is 11.7 × 10⁻¹⁶ Ω m² in the ab plane and 15.6 along c, with a harmonic mean of 12.8."]}, "run_times": {"this_property": ["r²SCAN single point with band energies (10 atoms, 256 k-points, bands at 50 k-points): 18 s on 4 vCPUs (AMD EPYC).", "r²SCAN single point with band energies, 6 runs (10 atoms, 256 k-points): from 18 s to 76 s (both of those: bands at 320 k-points) on 16 vCPUs, summing to 3.4 min.", "BoltzTraP2, band interpolation and Boltzmann transport, 4 runs (10 atoms, 7 bands): from 6 s (50 irreducible k-points) to 8 s (693 irreducible k-points) on 4 vCPUs (Intel Xeon), summing to 26 s.", "Together these used 58 vCPU-minutes."]}}